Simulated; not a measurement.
{"formula": "Tl2SnCl2F2", "space_group": "I4/mmm", "property": "effective masses", "method": {"name": "r²SCAN+rVV10 without spin–orbit coupling or phonons, as the bare bands' conductivity masses, averaged over each edge's carriers at 300 K", "program": "The DFT code and BoltzTraP2 26.3.1", "known_error": "Without spin–orbit coupling, masses in compounds of Tl, Pb, Bi, Po or At can be far off, and in our tests on two lead chalcogenides were about four times the measured ones or more."}, "notes": ["A carrier's mass is the harmonic mean over directions.", "The distance to the next band is the least at one k-point, among the states within 0.1 eV of the edge.", "Spin–orbit coupling on its heavy atoms can change the masses markedly.", "Values are capped at 50 mₑ. A heavier mass is only rough, and the interpolation's noise can make it far too light.", "Coordinates of k are in the reciprocal axes of the conventional cell.", "The remaining notes are on the crystal's structure and ground state.", "Without spin–orbit coupling, the gap in r²SCAN+rVV10 of a halide of Tl or Pb is typically about 10% too narrow.", "With spin–orbit coupling a gap in r²SCAN+rVV10 is usually too narrow, so it needn't be nearer the real one than the gap without."], "structure": {"cell": {"a": 4.603, "c": 16.309}, "sites": [["Tl", "4e", 0, 0, 0.3632], ["Sn", "2a", 0, 0, 0], ["Cl", "4e", 0, 0, 0.1775], ["F", "4c", 0, 0.5, 0]], "relaxed_in": "r²SCAN+rVV10", "starting_structure": "a calculated one from the Alexandria database"}, "values": {"electron_mass_mₑ": 0.73, "electron_masses_by_direction_mₑ": {"in the ab plane": 1.3, "along c": 0.39}, "electron_density_of_states_mass_mₑ": 3.0, "effective_density_of_conduction_states_at_300_K_per_cm3": 1.3e+20, "conduction_bottom_at": "near k = (0.45, 0, 0.48)", "distance_to_the_next_conduction_band_eV": 0.25, "hole_mass_mₑ": 0.46, "hole_masses_by_direction_mₑ": {"in the ab plane": 0.31, "along c": "over 50"}, "hole_density_of_states_mass_mₑ": 1.3, "effective_density_of_valence_states_at_300_K_per_cm3": 3.8e+19, "valence_top_at": "zone-boundary point k = (0.5, 0.5, 0)", "distance_to_the_next_valence_band_eV": "over 3"}, "ground_state": {"method": "r²SCAN+rVV10", "program": "dft", "energy_above_hull_meV_per_atom": 92, "magnetic_order": "none"}, "notes_on_the_results": {"notes": ["Holes, whose edge lies at the zone-boundary point k = (0.5, 0.5, 0): 0.31 mₑ in the ab plane and 180 along c, with a harmonic mean of 0.46. Their density-of-states mass, with all bands and valleys, is 1.32 mₑ. At the edge's own wavevector, the next band lies 3.30 eV lower. Among the states within 0.1 eV of the edge, that vertical distance falls to about 3.16 eV."]}, "run_times": {"this_property": ["r²SCAN+rVV10 single point with band energies, 2 runs (7 atoms, 75 k-points): 3 s (bands at 1 k-point) and 6 s (bands at 48 k-points) on 4 vCPUs (Intel Xeon).", "r²SCAN+rVV10 single point with band energies, 5 runs (7 atoms, 75 k-points): from 5 s (bands at 220 k-points) to 8 s (bands at 320 k-points) on 16 vCPUs, summing to 28 s.", "BoltzTraP2, band interpolation and Boltzmann transport (7 atoms, 3 bands, 731 irreducible k-points): 31 s on 4 vCPUs (Intel Xeon).", "Together these used 10 vCPU-minutes."]}}